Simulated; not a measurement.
{"formula": "Tl3NbSe3S", "space_group": "R3m", "property": "electric field gradients and quadrupole couplings", "method": {"name": "r²SCAN+rVV10", "program": "dft", "known_error": "In our tests on 74 crystals, 83 quadrupole couplings of various elements lay typically 10% from the measured ones, and within 25% four times in five, though small ones can be far off."}, "notes": ["The gradients are for atoms at rest. Vzz is the tensor's principal value of largest size. A coupling is the size of eQVzz/h, for the isotope's tabulated quadrupole moment Q (Stone, IAEA, INDC(NDS)-0833, 2021).", "Spin–orbit coupling is left out, which can move the gradients at and beside Tl. In our tests it moved some heavy elements' by next to nothing, and Bi's in Bi₂Se₃ by over half.", "We haven't compared a gradient at Tl with measurement, so the known error doesn't cover it.", "The remaining notes are on the crystal's structure and ground state.", "The gap in r²SCAN+rVV10 is typically 20 to 30% too narrow, by our tests.", "With spin–orbit coupling a gap in r²SCAN+rVV10 is usually too narrow, so it needn't be nearer the real one than the gap without."], "values": {"sites": {"Tl": {"Vzz_1e21_V_per_m2": -12.3, "asymmetry": 0.2}, "Nb": {"Vzz_1e21_V_per_m2": -0.56, "asymmetry": 0.0, "Vzz_axis": "along c (towards a neighbouring S)", "isotope": "93Nb", "quadrupole_coupling_size_MHz": 4.37, "highest_NQR_line_MHz": 0.728}, "Se": {"Vzz_1e21_V_per_m2": -4.8, "asymmetry": 0.27}, "S": {"Vzz_1e21_V_per_m2": -2.98, "asymmetry": 0.0, "isotope": "33S", "quadrupole_coupling_size_MHz": 5.0, "highest_NQR_line_MHz": 2.5}}}, "structure": {"cell": {"a": 11.163, "c": 6.615}, "sites": [["Tl", "9b", 0.1596, 0.8404, 0], ["Nb", "3a", 0, 0, 0.6434], ["Se", "9b", 0.1184, 0.8816, 0.5278], ["S", "3a", 0, 0, 0.9854]], "relaxed_in": "r²SCAN+rVV10", "starting_structure": "a calculated one from the Open Quantum Materials Database"}, "ground_state": {"method": "r²SCAN+rVV10", "program": "dft", "energy_above_hull_meV_per_atom": 6, "magnetic_order": "none"}, "notes_on_the_results": {"notes": ["By Löwdin's projections, Nb's d orbitals hold 3.88 electrons, and dxy + dx²−y² − (dxz + dyz)/2 − dz² is 0.00, with z along the axis of Vzz. These counts move charge from anions to cations, so they compare only between sites with like neighbours, and to about 0.03 electron. A positive imbalance makes Vzz more positive, but uneven p orbitals, which aren't counted, often outweigh it."]}, "run_times": {"this_property": ["r²SCAN+rVV10 single point with electric field gradients (8 atoms, 6×6×6 k-mesh): 34 s on 4 vCPUs (Intel Xeon).", "r²SCAN+rVV10 single point (8 atoms, 6×6×6 k-mesh): 46 s on 4 vCPUs (Intel Xeon).", "Together these used 5.3 vCPU-minutes."]}}